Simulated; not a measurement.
{"formula": "SrMg5In2", "space_group": "Immm", "property": "orbital make-up of the electronic states", "method": {"name": "r²SCAN, with Löwdin's projections of the states", "program": "our DFT code", "known_error": "In our tests on 61 crystals, our DFT code and VASP agreed within 0.05 eV on a centre and 1 point on a share nine times in ten, but another choice of orbitals often changes a share by 10 to 60% of itself, and typically moves a centre by 0.1 eV, or by 0.3 for an early metal's d and 0.7 for a metal's p."}, "notes": ["Our DFT code projects the states on free atoms' orbitals, made orthogonal by Löwdin's method, and our own script averages over energy, so counts and shares are approximate.", "A shell's centre is the mean energy of the middle 80% of its filled states, over all its element's atoms, and its marks are the means around their 10% and 90% points. Its count includes its share of the bonds, so a formally empty shell has one too.", "Energies are from the Fermi level, and states are counted down to −17 eV. A shell may have gaps between its marks, so its centre is a mean and needn't be a level. Weight in a distant band can pull a mark far out, and the centre too.", "Densities of states are of both spins, and are converged to about 5%, except beside narrow peaks and in dips. Those at the Fermi level are averaged over about 0.1 eV, so beside a steep edge they take in its tail.", "The rest of the states lies in shells that aren't named, such as most elements' outer s, or in no orbital, as between the atoms. Most metals' empty p shells aren't projected on, so their neighbours' counts and shares take in part of that weight.", "The empty d shell of Sr is projected on for the shares, and not for the counts.", "The d shell of Sr is wide enough to take in part of the neighbours' states, so its weight at the Fermi level can be too high.", "These states are calculated without spin–orbit coupling, which would split In 5p."], "values": {"filled_shells": {"In 5s": {"electrons_per_atom": 1.7, "centre_eV": -5.7, "lower_mark_eV": -7.2, "upper_mark_eV": -2.3}, "In 5p": {"electrons_per_atom": 3.8, "centre_eV": -1.9, "lower_mark_eV": -3.9, "upper_mark_eV": -0.4}}, "states_at_the_fermi_level_per_eV_per_atom": 0.35, "mean_states_per_eV_per_atom_in_ranges_from_the_fermi_level": {"−1.5 to 0 eV": 0.48, "−0.3 to 0 eV": 0.42, "0 to 0.3 eV": 0.32, "0 to 1.5 eV": 0.32}, "shares_at_the_fermi_level_percent": {"In 5p": 43, "Sr 4d": 17, "In 5s": 2, "the rest": 37}, "states_at_the_fermi_level_per_eV_per_atom_of_its_element": {"Sr 4d": 0.49, "In 5s": 0.031, "In 5p": 0.61}}, "structure": {"cell": {"a": 4.559, "b": 8.554, "c": 10.941}, "sites": [["Sr", "2a", 0, 0, 0], ["Mg", "2d", 0.5, 0, 0.5], ["Mg", "8l", 0, 0.1808, 0.3495], ["In", "4j", 0.5, 0, 0.2374]], "relaxed_in": "r²SCAN", "starting_structure": "a calculated one from the Alexandria database"}, "ground_state": {"method": "r²SCAN", "program": "our DFT code", "energy_above_hull_meV_per_atom": 18, "magnetic_order": "none"}, "notes_on_the_results": {"notes": ["Within 1.5 eV of the Fermi level the density of states, per eV and atom and averaged over about 0.1 eV, is highest (0.56) at −1.10 eV. It stays above half of that from −2.88 to +0.97 eV, which reaches beyond those 1.5 eV. Within 1.5 eV of the Fermi level it is lowest (0.27) at +1.05 eV."]}, "run_times": {"this_property": ["Our DFT code, r²SCAN single point with density of states, 2 runs (8 atoms, 9×9×9 k-mesh, 16×16×16 k-mesh for the density of states): 40 to 42 s each on 16 vCPUs (AMD EPYC).", "Of these, the runs added for the analysis of the shells (methods run: r²SCAN) used 11 vCPU-minutes.", "Of these, the runs added for the analysis of the Fermi level (methods run: r²SCAN) used 11 vCPU-minutes.", "A calculation may also rest on runs that weren't added for it."]}}